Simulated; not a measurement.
{"formula": "TlYSe2", "space_group": "R-3m", "property": "electronic permittivity and Born charges", "method": {"name": "HSE06 perturbation theory, with the ions held, on the structure from r²SCAN+rVV10", "program": "dft", "known_error": "In our tests of HSE06 on 19 crystals without moments, the electronic permittivity was typically 2% from the measured one, and at worst 35% too low."}, "notes": ["Those differ slightly, which adds to the error of any difference between the runs, and can by itself fail a check.", "The indices and the reflectance, at normal incidence, hold well below the gap and above the vibrations, and the polarisability is by Clausius and Mossotti's relation. A single permittivity is a mean over directions, and the single index and the reflectance follow from the mean electronic permittivity. The principal indices are listed lowest first, and the birefringence is their spread.", "Tensors have x along a and y in the plane of a and b, and a Born tensor is that of the atom at its site's listed position, with a row for each direction of the field.", "The structure's stability wasn't tested in HSE06.", "The values leave out spin–orbit coupling.", "The remaining notes are on the crystal's structure and ground state.", "The gap in r²SCAN+rVV10 is typically 20 to 30% too narrow, by our tests."], "caution": "Some of these results are doubtful; see the notes after them.", "structure": {"cell": {"a": 4.141, "c": 23.077}, "sites": [["Tl", "3a", 0, 0, 0], ["Y", "3b", 0, 0, 0.5], ["Se", "6c", 0, 0, 0.2354]], "relaxed_in": "r²SCAN+rVV10", "starting_structure": "a calculated one from the Materials Project"}, "values": {"electronic_permittivity": 7.14, "refractive_index": 2.67, "principal_refractive_indices": [2.624, 2.624, 2.766], "birefringence": 0.143, "reflectance_below_the_gap": 0.207, "electronic_polarisability_Å3_per_formula_unit": 18.3, "electronic_permittivity_tensor": [[6.88, 0, 0], [0, 6.88, 0], [0, 0, 7.65]], "born_charges_e": [{"site": "Tl", "mean": 2.17, "tensor": [[1.69, 0, 0], [0, 1.69, 0], [0, 0, 3.13]]}, {"site": "Y", "mean": 3.63, "tensor": [[4.07, 0, 0], [0, 4.07, 0], [0, 0, 2.75]]}, {"site": "Se", "mean": -2.9, "tensor": [[-2.88, 0, 0], [0, -2.88, 0], [0, 0, -2.94]]}]}, "ground_state": {"method": "r²SCAN+rVV10", "program": "dft", "energy_above_hull_meV_per_atom": 0, "magnetic_order": "none"}, "notes_on_the_results": {"notes": ["The field's first k-mesh was too coarse, so HSE06's response is from a finer one.", "Where the gap without exact exchange is narrow or closed, as it is here, HSE06's electronic permittivity can be far off."]}, "run_times": {"this_property": ["HSE06 single point (4 atoms, 49 k-points): 7 s on 16 vCPUs (AMD EPYC).", "HSE06 DFPT permittivity and Born charges with their ground state (4 atoms, 49 k-points): 2.8 min on 16 vCPUs (AMD EPYC).", "r²SCAN DFPT permittivity and Born charges with their ground state (4 atoms, 49 k-points): 31 s on 4 vCPUs (AMD EPYC).", "r²SCAN DFPT permittivity and Born charges with their ground state (4 atoms, 196 k-points, further k-points of its own for the field's response): 28 s on 4 vCPUs (Intel Xeon Platinum 8488C).", "HSE06 DFPT permittivity and Born charges with their ground state (4 atoms, 196 k-points, further k-points of its own for the field's response): 49 s on 32 vCPUs (AMD EPYC).", "Together these used 76 vCPU-minutes."]}}